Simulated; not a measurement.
{"formula": "La2Ag", "space_group": "I4/mcm", "property": "plasma frequency and Fermi velocity", "method": {"name": "r²SCAN", "program": "The DFT code and BoltzTraP2 26.3.1", "known_error": "In our tests on 28 metals, its plasma frequencies missed the measured ones by 13% in the median and were mostly too high, most of all in the magnets Fe and FeSn, at 1.7 and 2.6 times the measured."}, "notes": ["BoltzTraP2 interpolated the bands from 288 irreducible k-points. The sums over the Fermi surface are at 300 K, without spin–orbit coupling. The plasma frequency is Drude's, unscreened. All electrons are taken to have one mean free path λ, which isn't calculated. Correlations that make electrons heavier are left out."], "caution": "The crystal's structure or ground state is in some doubt; see the notes after the results.", "values": {"plasma_frequency_eV": 3.35, "rms_fermi_velocity_1e5_m_per_s": 3.45, "resistivity_times_mean_free_path_1e-16_ohm_m2": 16.0, "lowest_plasma_frequency_eV": 3.08, "highest_plasma_frequency_eV": 3.84, "resistivity_times_mean_free_path_along_best_axis_1e-16_ohm_m2": 12.1, "resistivity_times_mean_free_path_along_worst_axis_1e-16_ohm_m2": 19.0}, "structure": {"cell": {"a": 7.789, "c": 6.071}, "sites": [["La", "8h", 0.1569, 0.6569, 0], ["Ag", "4a", 0, 0, 0.25]], "relaxed_in": "r²SCAN", "starting_structure": "a calculated one from the Alexandria database"}, "ground_state": {"method": "r²SCAN", "program": "dft", "energy_above_hull_meV_per_atom": 33, "magnetic_order": "none"}, "notes_on_the_results": {"notes": ["The plasma frequency is 3.08 eV in the ab plane and 3.84 along c, with a root mean square of 3.35. On their own k-mesh, these sums have 1.11 states per eV and atom at the Fermi level.", "The resistivity times λ is 19.0 × 10⁻¹⁶ Ω m² in the ab plane and 12.1 along c, with a harmonic mean of 16.0.", "The remaining notes are on the crystal's structure and ground state.", "The crystal lies 33 meV per atom above another structure of this formula, one built by analogy with a form of La₂Au, in space group Pnma."]}, "run_times": {"this_property": ["r²SCAN single point with band energies, 2 runs (6 atoms, 256 k-points): 11 s (bands at 59 k-points) and 45 s (bands at 126 k-points) on 4 vCPUs.", "r²SCAN single point with band energies, 3 runs (6 atoms, 256 k-points): from 7 s to 9 s (both of those: bands at 320 k-points) on 16 vCPUs (AMD EPYC), summing to 25 s.", "BoltzTraP2, band interpolation and Boltzmann transport, 3 runs (6 atoms, 6 bands): from 3 s (59 irreducible k-points) to 3 s (288 irreducible k-points) on 4 vCPUs (AMD EPYC), summing to 9 s.", "Together these used 11 vCPU-minutes."]}}